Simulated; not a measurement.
{"formula": "SnSb", "space_group": "Fm-3m", "property": "Bader charges", "method": {"name": "r²SCAN+rVV10, with Bader's analysis of the density", "program": "our DFT code", "known_error": "In our tests on over 100 crystals, our DFT code's and VASP's mean charges of an element differed by 0.01 e in the median, and by about 0.3 e at most, in perchlorates, where our DFT code's match a calculation with all the electrons."}, "notes": ["A Bader charge is not an oxidation state: in a salt it's usually smaller, and in an alloy it also counts how the atoms share the space.", "Our own script averages the atoms' charges, and gives any maximum of the density on a bond between two like atoms of a non-metal or metalloid to those atoms.", "Electrons between the atoms, as in an electride, count as an atom's unless the density has a maximum there.", "The values leave out spin–orbit coupling.", "The remaining notes are on the crystal's structure and ground state.", "A real form can lie above another if it is made at high pressure or temperature. DFT can also misrank two forms, as r²SCAN puts rutile above anatase, and hcp Co above bcc."], "values": {"mean_charges_e": {"Sn": 0.36, "Sb": -0.36}, "mean_basin_volumes_Å3": {"Sn": 25.5, "Sb": 31.4}}, "structure": {"cell": {"a": 6.104}, "sites": [["Sn", "4a", 0, 0, 0], ["Sb", "4b", 0.5, 0.5, 0.5]], "relaxed_in": "r²SCAN+rVV10", "starting_structure": "a calculated one from the Materials Project"}, "ground_state": {"method": "r²SCAN+rVV10", "program": "our DFT code", "energy_above_hull_meV_per_atom": 6, "magnetic_order": "none"}, "notes_on_the_results": {"notes": ["The remaining notes are on the crystal's structure and ground state.", "The crystal lies 6 meV per atom above another structure of this formula, one built by analogy with a form of GeAs, in space group C2/m."]}, "run_times": {"this_property": ["Our DFT code, r²SCAN+rVV10 single point with Bader charges (2 atoms, 16×16×16 k-mesh): 6 s on 4 vCPUs (AMD EPYC)."]}}